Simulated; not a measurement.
{"material": "amorphous SiO₂/largely crystalline HfO₂ with an oxide layer of 75% Al and 25% La", "family": "dipole layers between amorphous silica and largely crystalline hafnia", "design": {"dopant": "Al", "codopant": "La", "share": 25}, "added_cations_1e14_per_cm2": {"Al": 5.44, "La": 1.81}, "method": "Learned potentials made this structure. NEP89 quenched the two films, and PET-MAD relaxed them, and then, with every mass set to 25 u, melted the middle of the stack at 5000 K, held it at 3200 K for 4.5 ps, cooled it to 1400 K in 9 ps and then to 100 K, and relaxed it. r²SCAN at 500 eV (PAW, Γ point, dipole correction) then relaxed it for up to 12 steps, towards 0.12 eV/Å. Atoms tagged 0 stayed where the potentials put them, and those tagged 2 moved as one body. The undoped stacks' and crystalline oxides' values were calculated beforehand in the DFT code, with the same PAW files. A threshold shift is the vacuum step of a blank, which is the same stack with a layer of HfO₂, less this stack's.", "check_against_measurements": "This method missed its check: for six elements, differences between mean shifts were 0.32 V off, where 0.25 was allowed and predicting no change gives 0.44. That supports a large change's direction, and not its size. The other quantities are unchecked. Measured with Al alone, in other stacks: +40 mV for each 10¹⁴/cm² (Suarez-Segovia et al., IEEE Electron Device Letters), and +0.12 V for 0.56 nm of its oxide (Zheng et al., IEEE Transactions on Electron Devices, 2022).", "limits": "There is no silicon channel, gate metal or fixed charge, and the layer was put at the interface by hand. The potentials have no explicit long-range electrostatics. PET-MAD's energies favour large dipoles more than r²SCAN's do, so it probably exaggerates differences between layers. The slab's free faces can set its gap. The melt's height is fixed by an assumed volume for each oxide, which the added thickness mostly repeats.", "note": "This is one small glass. Its step scatters from glass to glass by 0.6 to 1.2 V, depending on the layer, so only the mean of many is a prediction. A state's shares are as the DFT code divides it among the atoms, and another division would give other shares.", "zero_of_the_shifts": "The blank only adds HfO₂ to HfO₂, which should shift nothing, yet its vacuum step lies 0.26 ± 0.05 V from that of the stack with no layer, for an unknown cause. So the zero of these shifts is unsure by about that much, and those from the blank were mostly more negative than the measured ones. This layer's mean shift is negative from the blank and positive from the stack with no layer, so the calculation doesn't show which way it moves a threshold.", "threshold_shift_of_all_cells_V": {"mean": -0.22, "standard_error": 0.081, "cells": 126, "mean_from_the_stack_with_no_layer": 0.052}, "r2SCAN": {"vacuum_step_hafnia_less_silica_eV": -2.101, "slab_gap_eV": 3.9, "highest_filled_state_shares": {"O": 0.94, "Si": 0.04, "Hf": 0.0, "Al": 0.0, "La": 0.01}, "lowest_empty_state_shares": {"O": 0.42, "Si": 0.0, "Hf": 0.54, "Al": 0.0, "La": 0.03}, "threshold_shift_V": 0.825, "largest_force_left_eV_per_angstrom": 0.1, "dopants": {"Al": {"effective_coordination_number": 3.99, "oxygen_bond_angstrom": 1.785, "share_of_its_oxygens_on_Si": 0.53, "share_of_its_oxygens_on_Hf": 0.32}, "La": {"effective_coordination_number": 4.44, "oxygen_bond_angstrom": 2.406, "share_of_its_oxygens_on_Si": 0.64, "share_of_its_oxygens_on_Hf": 0.27}}, "Si_O_Si_bridges": 41, "oxygens_on_one_Si": 14, "O_O_bonds": 0}, "structure_from_the_learned_potentials": {"cell_angstrom": [10.5, 10.5, 29.0], "elements": "O O O O O O Si O Si Si Si O O O O O Si Si Si O O O O O O Si Si Si O O O Si O O O O Si O O O O Si O O O O Si Si O O Si Si O O Si O O O O O Si Si Si Si O O O Si O O O Si O O Hf O O Hf Hf Hf O O O Hf O O O O Hf O O O Hf O O Hf O O O O Hf O Hf O O Hf O O O O O O Hf Hf Hf O Hf Hf O O O Hf Hf O Hf O O O Hf O Hf O O O O O O O O Hf Hf O O Hf O Al O Al O Al O O O O Al O La O O La O Al Al O", "tags": "01000110010010111010110110011101111010000110111101110000110000011010101022221112112112212212212122211122122221112211111112221112121121212122221111111111111111111111", "positions_angstrom": [[2.609, 7.785, 8.312], [6.136, 7.387, 14.534], [5.663, 5.964, 8.529], [4.306, 8.141, 6.364], [8.296, 1.01, 6.201], [9.112, 8.816, 11.303], [8.757, 2.323, 10.935], [8.242, 5.737, 7.524], [5.286, 4.387, 8.463], [0.634, 5.928, 11.234], [10.488, 8.053, 6.478], [6.395, 3.799, 7.454], [1.974, 1.905, 18.054], [2.153, 3.563, 5.744], [5.333, 3.69, 9.917], [1.078, 9.759, 9.683], [1.717, 4.61, 13.805], [8.825, 5.439, 6.038], [1.256, 8.198, 9.163], [3.838, 4.085, 7.801], [5.008, 1.024, 10.281], [2.496, 3.236, 13.524], [0.274, 1.742, 6.034], [7.15, 2.207, 11.13], [8.581, 2.258, 14.55], [6.728, 1.001, 6.531], [0.624, 3.317, 6.278], [3.342, 9.688, 13.897], [7.722, 7.109, 9.771], [9.508, 0.855, 10.793], [6.477, 1.127, 8.159], [5.867, 0.108, 9.279], [1.884, 5.54, 12.305], [6.946, 9.686, 10.041], [4.724, 2.624, 12.26], [6.797, 8.0, 7.548], [0.244, 3.397, 9.352], [1.538, 8.068, 5.96], [9.853, 0.628, 8.228], [2.889, 5.972, 6.289], [6.051, 10.086, 6.107], [5.548, 7.91, 13.054], [1.034, 1.997, 9.721], [4.785, 4.361, 5.384], [4.846, 9.332, 13.342], [0.236, 4.356, 14.301], [3.745, 2.206, 13.504], [0.146, 0.611, 9.639], [9.567, 6.902, 5.74], [0.643, 4.702, 10.204], [8.902, 1.0, 15.536], [7.686, 8.416, 10.759], [9.976, 4.324, 5.708], [4.895, 9.647, 8.429], [7.15, 6.618, 8.341], [6.222, 2.207, 5.547], [4.472, 6.824, 12.603], [1.21, 7.27, 10.49], [7.487, 4.775, 5.275], [0.604, 3.731, 7.833], [3.409, 4.463, 6.267], [5.507, 8.925, 7.11], [6.265, 3.812, 5.833], [5.556, 2.42, 10.902], [6.804, 7.993, 12.084], [0.049, 7.833, 8.13], [9.149, 3.119, 9.551], [2.859, 7.511, 6.729], [9.962, 6.32, 12.22], [9.984, 9.557, 6.129], [9.412, 3.158, 12.111], [9.77, 0.587, 6.622], [8.889, 3.661, 21.711], [1.896, 8.912, 21.718], [7.139, 10.326, 22.196], [3.639, 1.266, 23.725], [0.126, 4.783, 20.068], [3.654, 0.822, 18.445], [1.899, 3.347, 19.601], [5.391, 2.413, 23.299], [3.574, 10.055, 20.067], [8.994, 7.186, 17.874], [3.645, 8.958, 23.676], [0.185, 0.838, 18.22], [7.251, 7.477, 19.853], [1.892, 6.19, 21.908], [7.142, 6.517, 23.72], [0.124, 7.446, 19.88], [7.141, 5.076, 22.195], [1.892, 3.663, 21.714], [8.902, 4.652, 18.1], [5.394, 3.659, 21.712], [3.64, 10.325, 22.2], [6.716, 5.763, 16.267], [8.891, 8.91, 21.714], [7.25, 6.035, 18.35], [0.143, 6.517, 23.722], [5.39, 0.939, 21.911], [7.142, 1.268, 23.721], [2.314, 8.515, 13.266], [0.098, 5.968, 18.448], [1.811, 4.749, 18.074], [8.89, 2.414, 23.296], [3.642, 3.708, 23.67], [2.117, 9.807, 17.934], [1.893, 7.662, 23.3], [1.892, 0.94, 21.91], [0.141, 1.268, 23.723], [3.643, 6.515, 23.721], [5.325, 2.173, 17.905], [3.758, 7.536, 19.556], [3.559, 4.806, 20.053], [0.141, 10.327, 22.199], [3.642, 5.076, 22.194], [8.971, 8.632, 19.543], [7.244, 10.023, 19.925], [5.326, 3.525, 19.596], [3.436, 5.996, 18.276], [7.12, 4.806, 20.02], [0.678, 8.421, 15.825], [5.268, 4.998, 18.148], [5.392, 7.662, 23.296], [1.891, 2.413, 23.298], [0.14, 8.958, 23.674], [5.528, 8.66, 19.536], [3.087, 0.708, 13.376], [6.975, 2.329, 19.846], [8.891, 0.937, 21.908], [1.891, 8.646, 19.626], [5.39, 8.911, 21.711], [6.965, 0.913, 18.361], [5.321, 10.121, 18.154], [5.392, 6.188, 21.906], [0.204, 2.283, 19.809], [7.139, 8.959, 23.671], [1.718, 7.279, 17.997], [7.141, 3.71, 23.672], [6.046, 7.68, 17.755], [0.138, 3.71, 23.669], [0.141, 5.078, 22.196], [8.892, 7.662, 23.299], [8.892, 6.189, 21.908], [0.213, 10.008, 19.972], [8.87, 3.304, 19.655], [10.272, 1.299, 16.336], [2.27, 8.49, 16.532], [3.681, 2.263, 19.878], [9.223, 3.712, 13.712], [3.264, 9.544, 15.491], [5.466, 7.137, 16.193], [8.882, 7.415, 15.051], [9.029, 9.979, 14.979], [4.65, 2.393, 14.82], [8.845, 1.678, 18.465], [2.872, 6.81, 13.199], [9.288, 9.647, 17.775], [6.486, 3.196, 15.627], [3.758, 7.134, 16.556], [7.824, 4.721, 14.115], [10.163, 8.449, 13.201], [7.454, 1.087, 16.388], [9.491, 8.649, 16.221], [7.635, 6.283, 14.812], [2.542, 5.76, 14.587]]}, "structure_after_r2SCAN": {"cell_angstrom": [10.5, 10.5, 29.0], "elements": "O O O O O O Si O Si Si Si O O O O O Si Si Si O O O O O O Si Si Si O O O Si O O O O Si O O O O Si O O O O Si Si O O Si Si O O Si O O O O O Si Si Si Si O O O Si O O O Si O O Hf O O Hf Hf Hf O O O Hf O O O O Hf O O O Hf O O Hf O O O O Hf O Hf O O Hf O O O O O O Hf Hf Hf O Hf Hf O O O Hf Hf O Hf O O O Hf O Hf O O O O O O O O Hf Hf O O Hf O Al O Al O Al O O O O Al O La O O La O Al Al O", "tags": "01000110010010111010110110011101111010000110111101110000110000011010101022221112112112212212212122211122122221112211111112221112121121212122221111111111111111111111", "positions_angstrom": [[2.609, 7.785, 8.312], [6.386, 7.353, 14.548], [5.663, 5.964, 8.529], [4.306, 8.141, 6.364], [8.296, 1.01, 6.201], [9.269, 8.786, 11.168], [8.841, 2.338, 10.947], [8.242, 5.737, 7.524], [5.286, 4.387, 8.463], [0.764, 5.907, 11.245], [10.488, 8.053, 6.478], [6.395, 3.799, 7.454], [2.312, 1.914, 18.07], [2.153, 3.563, 5.744], [5.368, 3.672, 9.911], [1.114, 9.759, 9.657], [1.92, 4.588, 13.786], [8.825, 5.439, 6.038], [1.261, 8.193, 9.158], [3.838, 4.085, 7.801], [5.1, 1.003, 10.322], [2.643, 3.188, 13.503], [0.274, 1.742, 6.034], [7.24, 2.247, 11.153], [8.853, 2.242, 14.565], [6.728, 1.001, 6.531], [0.624, 3.317, 6.278], [3.554, 9.649, 13.893], [7.739, 7.084, 9.77], [9.558, 0.858, 10.792], [6.477, 1.127, 8.159], [5.904, 0.085, 9.276], [2.041, 5.551, 12.303], [6.999, 9.659, 10.026], [4.866, 2.625, 12.284], [6.797, 8.0, 7.548], [0.312, 3.396, 9.359], [1.538, 8.068, 5.96], [9.853, 0.628, 8.228], [2.889, 5.972, 6.289], [6.051, 10.086, 6.107], [5.775, 7.881, 13.079], [1.081, 1.98, 9.7], [4.785, 4.361, 5.384], [5.063, 9.302, 13.352], [0.441, 4.349, 14.29], [3.902, 2.172, 13.516], [0.175, 0.605, 9.619], [9.567, 6.902, 5.74], [0.773, 4.674, 10.226], [9.209, 1.001, 15.558], [7.797, 8.412, 10.719], [9.976, 4.324, 5.708], [4.895, 9.647, 8.429], [7.15, 6.618, 8.341], [6.222, 2.207, 5.547], [4.706, 6.789, 12.625], [1.271, 7.273, 10.496], [7.487, 4.775, 5.275], [0.604, 3.731, 7.833], [3.409, 4.463, 6.267], [5.507, 8.925, 7.11], [6.265, 3.812, 5.833], [5.647, 2.418, 10.898], [7.044, 8.008, 12.13], [0.049, 7.833, 8.13], [9.215, 3.15, 9.575], [2.859, 7.511, 6.729], [10.096, 6.284, 12.248], [9.984, 9.557, 6.129], [9.553, 3.139, 12.111], [9.77, 0.587, 6.622], [9.232, 3.658, 21.726], [2.239, 8.908, 21.733], [7.483, 10.322, 22.212], [3.983, 1.262, 23.74], [0.469, 4.786, 20.091], [3.987, 0.835, 18.455], [2.239, 3.35, 19.612], [5.734, 2.409, 23.314], [3.884, 10.077, 20.084], [9.323, 7.192, 17.89], [3.988, 8.954, 23.692], [0.52, 0.847, 18.227], [7.589, 7.473, 19.869], [2.236, 6.187, 21.924], [7.485, 6.513, 23.736], [0.452, 7.449, 19.909], [7.484, 5.072, 22.21], [2.235, 3.659, 21.729], [9.245, 4.659, 18.134], [5.738, 3.656, 21.727], [3.984, 10.321, 22.215], [7.038, 5.763, 16.294], [9.234, 8.906, 21.73], [7.593, 6.034, 18.364], [0.486, 6.513, 23.738], [5.733, 0.935, 21.926], [7.485, 1.264, 23.736], [2.531, 8.477, 13.26], [0.438, 5.983, 18.479], [2.152, 4.765, 18.105], [9.234, 2.41, 23.311], [3.986, 3.704, 23.686], [2.453, 9.805, 17.939], [2.237, 7.658, 23.316], [2.235, 0.936, 21.925], [0.484, 1.264, 23.738], [3.986, 6.511, 23.736], [5.664, 2.192, 17.916], [4.104, 7.554, 19.585], [3.897, 4.811, 20.076], [0.485, 10.323, 22.214], [3.985, 5.072, 22.21], [9.308, 8.637, 19.552], [7.591, 10.024, 19.944], [5.666, 3.532, 19.608], [3.774, 6.012, 18.315], [7.459, 4.807, 20.038], [0.973, 8.344, 15.873], [5.603, 5.02, 18.181], [5.735, 7.659, 23.312], [2.235, 2.409, 23.314], [0.484, 8.954, 23.689], [5.878, 8.66, 19.55], [3.273, 0.665, 13.375], [7.308, 2.335, 19.871], [9.234, 0.933, 21.924], [2.23, 8.668, 19.643], [5.733, 8.907, 21.727], [7.298, 0.925, 18.391], [5.657, 10.131, 18.192], [5.735, 6.184, 21.921], [0.549, 2.291, 19.82], [7.482, 8.955, 23.686], [2.062, 7.291, 18.047], [7.485, 3.706, 23.688], [6.369, 7.689, 17.77], [0.482, 3.706, 23.685], [0.484, 5.074, 22.211], [9.235, 7.659, 23.315], [9.236, 6.186, 21.924], [0.548, 10.016, 19.983], [9.212, 3.305, 19.673], [10.58, 1.313, 16.353], [2.563, 8.46, 16.549], [4.025, 2.269, 19.894], [9.441, 3.7, 13.706], [3.512, 9.516, 15.487], [5.778, 7.124, 16.224], [9.122, 7.427, 15.047], [9.342, 9.983, 14.994], [4.806, 2.353, 14.837], [9.182, 1.669, 18.514], [3.094, 6.777, 13.193], [9.626, 9.644, 17.781], [6.7, 3.134, 15.565], [4.072, 7.11, 16.567], [8.04, 4.692, 14.128], [10.292, 8.444, 13.105], [7.773, 1.091, 16.422], [9.801, 8.627, 16.221], [7.903, 6.265, 14.807], [2.798, 5.697, 14.564]]}, "run_times": ["melt and quench of 2 cells with the learned potential PET-MAD, 64 runs (164 atoms): 3,128 to 5,920 s each on 4 vCPUs (AMD EPYC).", "r²SCAN relaxation, 128 runs (164 atoms): 128 to 1,549 s each on 16 vCPUs (AMD EPYC, Intel Xeon).", "HSE06 single point, 4 runs (164 atoms): 584 to 747 s each on 16 vCPUs (Intel Xeon)."]}